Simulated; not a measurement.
{"material": "Sc(0001) on W₂C(111) (ζ-Fe₂N structure)", "family": "metal films on ceramics with which they would react", "design": {"metal": "Sc(0001)", "substrate": "W2C(111)"}, "interface": "Sc(0001) on W₂C(111) (ζ-Fe₂N structure)", "metal_structure": "hcp", "model": "A clean film on a clean face, at 0 K. It is strained to a common cell with at least six of its atoms to a layer, and never to a smaller one or a multiple of that, even where the two lattices match, so it usually meets the face at many different sites. The work of adhesion is the work to part them, or twice the metal's surface energy if that is less. The contact angle follows from it by the Young–Dupré equation.", "method": "r²SCAN+rVV10 with PAW at 450 eV, in the DFT code. The learned potential PET-MAD searched for the face's reconstruction and the film's placing, and DFT relaxed the lowest that it found, with the ceramic's lower half held and the film's outer layers rigid. There is no dipole correction. Each material's crystal and surface energy, and an insulator's band edges, were calculated once beforehand, and aren't among this design's timed runs.", "check_against_measurements": {"summary": "This method failed its check. On 45 pairs that would react, changes in the work of adhesion were 1.3 J/m² from those of liquid drops, mostly read at second hand, where 0.45 was allowed and predicting none gives 0.94. Under half of the large changes had the right sign. The drops' works were divided by 0.78, for temperature. A real drop lies on the products of its reaction, while this film lies on the unreacted crystal. The angle was not scored, and the height and any barrier are unchecked.", "properties": {}}, "known_limit": "The work to part is the strained film's, while the metal's surface energy is the unstrained one. The contact angle, the cap on the work of adhesion and any interface energy therefore mix the two, and may be biased where the strain changes the film's area by over 5%, as it does in this cell. The size of that bias wasn't calculated.", "caution": "Some of these results are doubtful; see the notes after them.", "work_of_adhesion_J_per_m2": 3.0, "work_to_part_J_per_m2": 3.94, "work_to_part_before_sides_relax_J_per_m2": 4.96, "work_to_part_by_PET_MAD_J_per_m2": 3.61, "given_back_as_sides_relax_J_per_m2": {"film": 0.7, "ceramic": 0.33}, "contact_angle_degrees": 0, "metal_surface_energy_J_per_m2": 1.5, "ceramic_surface_energy_mean_of_both_faces_J_per_m2": 3.06, "first_layer_above_highest_ceramic_atom_angstrom": 1.25, "first_layer_to_nearest_ceramic_atom": {"Sc–W": {"least_angstrom": 2.69, "mean_angstrom": 2.89, "film_atoms": 14, "film_atoms_near_the_least": 12, "near_means_within_angstrom": 0.35}, "Sc–C": {"least_angstrom": 2.17, "mean_angstrom": 2.74, "film_atoms": 14, "film_atoms_near_the_least": 7, "near_means_within_angstrom": 0.35}}, "in_the_top_angstrom_of_a_cell_of_the_bare_face": "3 W and 3 C", "area_angstrom2": 147.2, "film_principal_strains": [0.0693, 0.0308], "angle_as_laid_between_film_shortest_in_plane_bond_and_face_shortest_repeat_degrees": 0.0, "k_mesh": [4, 1, 1], "crystals": ["W₂C is indexed in Pbcn, with a = 4.710 Å, b = 6.064 Å, c = 5.195 Å, as DFT relaxed it. It started from the Materials Project's entry mp-2034, which PET-MAD relaxed first."], "structure_relaxed_by_PET_MAD": {"cell_angstrom": [[7.013, 0.0, 0.0], [-2.479, 20.99, 0.0], [0.0, 0.0, 28.312]], "elements": ["W", "W", "W", "W", "W", "W", "C", "C", "C", "C", "C", "C", "W", "W", "W", "W", "W", "W", "C", "C", "C", "C", "C", "C", "W", "W", "W", "W", "W", "W", "W", "W", "W", "W", "W", "W", "W", "W", "W", "W", "W", "W", "C", "C", "C", "C", "C", "C", "W", "W", "W", "W", "W", "W", "C", "C", "C", "C", "C", "C", "W", "W", "W", "W", "W", "W", "W", "W", "W", "W", "W", "W", "W", "W", "W", "W", "W", "W", "C", "C", "C", "C", "C", "C", "W", "W", "W", "W", "W", "W", "C", "C", "C", "C", "C", "C", "W", "W", "W", "W", "W", "W", "W", "W", "W", "W", "W", "W", "Sc", "Sc", "Sc", "Sc", "Sc", "Sc", "Sc", "Sc", "Sc", "Sc", "Sc", "Sc", "Sc", "Sc", "Sc", "Sc", "Sc", "Sc", "Sc", "Sc", "Sc", "Sc", "Sc", "Sc", "Sc", "Sc", "Sc", "Sc", "Sc", "Sc", "Sc", "Sc", "Sc", "Sc", "Sc", "Sc", "Sc", "Sc", "Sc", "Sc", "Sc", "Sc", "Sc", "Sc", "Sc", "Sc", "Sc", "Sc", "Sc", "Sc", "Sc", "Sc", "Sc", "Sc", "Sc", "Sc"], "positions_angstrom": [[0.336, 6.706, 5.623], [4.184, 13.702, 5.623], [1.021, 20.699, 5.623], [2.642, 4.711, 5.773], [-0.522, 11.707, 5.773], [3.327, 18.704, 5.773], [2.204, 1.266, 5.622], [-0.96, 8.263, 5.622], [2.888, 15.26, 5.622], [0.563, 4.571, 5.5], [4.412, 11.567, 5.5], [1.248, 18.564, 5.5], [5.583, 4.457, 6.158], [2.419, 11.454, 6.158], [-0.745, 18.451, 6.158], [0.819, 2.601, 6.373], [4.668, 9.598, 6.373], [1.504, 16.594, 6.373], [4.114, 6.001, 6.308], [0.95, 12.998, 6.308], [-2.213, 19.995, 6.308], [5.733, 2.38, 6.342], [2.569, 9.376, 6.342], [-0.594, 16.373, 6.342], [3.662, 2.369, 6.717], [0.498, 9.366, 6.717], [4.347, 16.362, 6.717], [5.795, 0.372, 6.924], [2.631, 7.369, 6.924], [-0.533, 14.365, 6.924], [1.677, 0.063, 7.44], [5.526, 7.06, 7.44], [2.362, 14.056, 7.44], [0.806, 5.139, 7.73], [4.655, 12.136, 7.73], [1.491, 19.133, 7.73], [3.631, 4.931, 8.267], [0.467, 11.927, 8.267], [4.316, 18.924, 8.267], [5.86, 3.022, 8.517], [2.696, 10.019, 8.517], [-0.468, 17.016, 8.517], [3.779, 2.855, 8.732], [0.615, 9.852, 8.732], [4.464, 16.849, 8.732], [2.195, 6.405, 8.719], [-0.969, 13.402, 8.719], [2.88, 20.398, 8.719], [1.697, 2.727, 8.983], [5.546, 9.723, 8.983], [2.382, 16.72, 8.983], [3.946, 0.824, 9.302], [0.782, 7.821, 9.302], [4.631, 14.818, 9.302], [0.277, 4.201, 9.532], [4.126, 11.198, 9.532], [0.962, 18.195, 9.532], [1.859, 0.703, 9.532], [5.708, 7.7, 9.532], [2.544, 14.696, 9.532], [6.794, 0.558, 9.734], [3.62, 7.563, 9.761], [0.463, 14.561, 9.775], [5.8, 5.634, 10.012], [2.652, 12.627, 10.018], [-0.51, 19.628, 10.003], [1.749, 5.325, 10.506], [-1.399, 12.33, 10.525], [2.437, 19.334, 10.527], [3.916, 3.466, 10.738], [0.772, 10.496, 10.734], [4.638, 17.498, 10.73], [-0.246, 3.15, 11.212], [3.632, 10.145, 11.26], [0.473, 17.147, 11.245], [2.048, 1.242, 11.602], [5.87, 8.249, 11.568], [2.74, 15.218, 11.621], [-0.067, 1.092, 11.755], [3.787, 8.083, 11.821], [0.642, 15.1, 11.84], [-0.015, 3.834, 13.262], [3.848, 10.784, 13.332], [0.7, 17.814, 13.315], [4.829, 0.935, 11.904], [1.67, 7.934, 11.974], [-1.473, 14.947, 12.011], [3.93, 6.012, 12.282], [0.792, 13.028, 12.321], [4.654, 20.037, 12.261], [3.44, 2.323, 12.716], [0.301, 9.429, 12.521], [4.17, 16.425, 12.553], [1.859, 5.928, 12.572], [-1.274, 12.943, 12.618], [2.572, 20.006, 12.741], [-0.223, 5.788, 12.626], [3.672, 12.754, 12.592], [0.486, 19.758, 12.575], [1.999, 3.859, 12.902], [-1.134, 10.883, 12.991], [2.72, 17.892, 12.882], [4.954, 3.617, 13.27], [1.79, 10.619, 13.368], [-1.356, 17.662, 13.331], [0.021, 1.783, 13.67], [3.88, 8.706, 13.778], [0.747, 15.782, 13.819], [4.949, 6.254, 15.094], [8.982, 6.398, 14.798], [6.802, 8.434, 14.461], [2.106, 13.407, 14.918], [11.079, 10.976, 15.532], [7.384, 11.008, 15.717], [5.88, 13.629, 14.798], [4.23, 19.146, 15.14], [10.63, 15.981, 14.753], [7.912, 18.556, 15.364], [6.39, 21.408, 14.935], [4.48, 24.96, 15.447], [9.392, 21.629, 14.816], [7.715, 24.467, 15.433], [6.846, 5.925, 17.751], [10.253, 5.734, 17.764], [8.709, 8.725, 17.396], [6.166, 12.236, 17.862], [5.101, 8.72, 17.394], [9.688, 12.14, 17.885], [7.902, 15.192, 17.08], [6.002, 17.925, 17.655], [4.391, 14.922, 17.696], [9.73, 17.934, 17.77], [7.886, 20.865, 17.669], [6.082, 23.765, 17.853], [4.339, 20.909, 17.658], [9.548, 23.81, 17.764], [4.878, 6.884, 20.22], [8.384, 6.884, 20.22], [6.527, 9.883, 20.22], [4.67, 12.881, 20.22], [10.033, 9.883, 20.22], [8.177, 12.881, 20.22], [6.32, 15.88, 20.22], [4.463, 18.878, 20.22], [9.826, 15.88, 20.22], [7.969, 18.878, 20.22], [6.112, 21.877, 20.22], [4.256, 24.876, 20.22], [9.619, 21.877, 20.22], [7.762, 24.876, 20.22], [6.665, 5.885, 22.812], [10.172, 5.885, 22.812], [8.315, 8.883, 22.812], [6.458, 11.882, 22.812], [4.809, 8.883, 22.812], [9.964, 11.882, 22.812], [8.108, 14.88, 22.812], [6.251, 17.879, 22.812], [4.601, 14.88, 22.812], [9.757, 17.879, 22.812], [7.9, 20.878, 22.812], [6.043, 23.876, 22.812], [4.394, 20.878, 22.812], [9.55, 23.876, 22.812]]}, "structure_relaxed_by_DFT": {"cell_angstrom": [[7.013, 0.0, 0.0], [-2.479, 20.99, 0.0], [0.0, 0.0, 28.312]], "elements": ["W", "W", "W", "W", "W", "W", "C", "C", "C", "C", "C", "C", "W", "W", "W", "W", "W", "W", "C", "C", "C", "C", "C", "C", "W", "W", "W", "W", "W", "W", "W", "W", "W", "W", "W", "W", "W", "W", "W", "W", "W", "W", "C", "C", "C", "C", "C", "C", "W", "W", "W", "W", "W", "W", "C", "C", "C", "C", "C", "C", "W", "W", "W", "W", "W", "W", "W", "W", "W", "W", "W", "W", "W", "W", "W", "W", "W", "W", "C", "C", "C", "C", "C", "C", "W", "W", "W", "W", "W", "W", "C", "C", "C", "C", "C", "C", "W", "W", "W", "W", "W", "W", "W", "W", "W", "W", "W", "W", "Sc", "Sc", "Sc", "Sc", "Sc", "Sc", "Sc", "Sc", "Sc", "Sc", "Sc", "Sc", "Sc", "Sc", "Sc", "Sc", "Sc", "Sc", "Sc", "Sc", "Sc", "Sc", "Sc", "Sc", "Sc", "Sc", "Sc", "Sc", "Sc", "Sc", "Sc", "Sc", "Sc", "Sc", "Sc", "Sc", "Sc", "Sc", "Sc", "Sc", "Sc", "Sc", "Sc", "Sc", "Sc", "Sc", "Sc", "Sc", "Sc", "Sc", "Sc", "Sc", "Sc", "Sc", "Sc", "Sc"], "positions_angstrom": [[0.336, 6.706, 5.623], [4.184, 13.702, 5.623], [1.021, 20.699, 5.623], [2.642, 4.711, 5.773], [-0.522, 11.707, 5.773], [3.327, 18.704, 5.773], [2.204, 1.266, 5.622], [-0.96, 8.263, 5.622], [2.888, 15.26, 5.622], [0.563, 4.571, 5.5], [4.412, 11.567, 5.5], [1.248, 18.564, 5.5], [5.583, 4.457, 6.158], [2.419, 11.454, 6.158], [-0.745, 18.451, 6.158], [0.819, 2.601, 6.373], [4.668, 9.598, 6.373], [1.504, 16.594, 6.373], [4.114, 6.001, 6.308], [0.95, 12.998, 6.308], [-2.213, 19.995, 6.308], [5.733, 2.38, 6.342], [2.569, 9.376, 6.342], [-0.594, 16.373, 6.342], [3.662, 2.369, 6.717], [0.498, 9.366, 6.717], [4.347, 16.362, 6.717], [5.795, 0.372, 6.924], [2.631, 7.369, 6.924], [-0.533, 14.365, 6.924], [1.677, 0.063, 7.44], [5.526, 7.06, 7.44], [2.362, 14.056, 7.44], [0.806, 5.139, 7.73], [4.655, 12.136, 7.73], [1.491, 19.133, 7.73], [3.631, 4.931, 8.267], [0.467, 11.927, 8.267], [4.316, 18.924, 8.267], [5.86, 3.022, 8.517], [2.696, 10.019, 8.517], [-0.468, 17.016, 8.517], [3.779, 2.855, 8.732], [0.615, 9.852, 8.732], [4.464, 16.849, 8.732], [2.195, 6.405, 8.719], [-0.969, 13.402, 8.719], [2.88, 20.398, 8.719], [1.697, 2.727, 8.983], [5.546, 9.723, 8.983], [2.382, 16.72, 8.983], [3.946, 0.824, 9.302], [0.782, 7.821, 9.302], [4.631, 14.818, 9.302], [0.277, 4.201, 9.532], [4.126, 11.198, 9.532], [0.962, 18.195, 9.532], [1.859, 0.703, 9.532], [5.708, 7.7, 9.532], [2.544, 14.696, 9.532], [6.797, 0.585, 9.719], [3.617, 7.578, 9.744], [0.452, 14.58, 9.774], [5.82, 5.637, 10.038], [2.669, 12.63, 10.041], [-0.496, 19.633, 10.025], [1.759, 5.326, 10.487], [-1.389, 12.32, 10.511], [2.45, 19.331, 10.498], [3.956, 3.487, 10.74], [0.804, 10.52, 10.734], [4.658, 17.535, 10.738], [-0.26, 3.164, 11.229], [3.643, 10.158, 11.275], [0.481, 17.158, 11.264], [2.041, 1.25, 11.613], [5.857, 8.265, 11.558], [2.717, 15.225, 11.616], [-0.068, 1.109, 11.758], [3.783, 8.094, 11.816], [0.63, 15.1, 11.843], [-0.053, 3.85, 13.261], [3.811, 10.796, 13.333], [0.657, 17.81, 13.307], [4.838, 0.971, 11.851], [1.667, 7.966, 11.933], [-1.491, 14.978, 11.988], [3.935, 6.031, 12.252], [0.782, 13.028, 12.29], [4.63, 20.047, 12.287], [3.442, 2.339, 12.75], [0.299, 9.447, 12.508], [4.163, 16.461, 12.546], [1.85, 5.961, 12.518], [-1.29, 12.969, 12.573], [2.554, 20.035, 12.669], [-0.25, 5.811, 12.586], [3.648, 12.779, 12.567], [0.476, 19.783, 12.548], [1.964, 3.876, 12.83], [-1.157, 10.903, 12.964], [2.681, 17.909, 12.873], [4.904, 3.68, 13.291], [1.752, 10.65, 13.386], [-1.405, 17.785, 13.325], [0.055, 1.821, 13.669], [3.906, 8.726, 13.766], [0.73, 15.784, 13.803], [4.953, 6.292, 15.116], [9.063, 6.371, 14.718], [6.786, 8.409, 14.42], [2.094, 13.432, 14.887], [11.164, 11.013, 15.51], [7.382, 10.954, 15.756], [5.942, 13.571, 14.762], [4.015, 19.118, 15.154], [10.682, 15.94, 14.697], [7.892, 18.543, 15.336], [6.252, 21.136, 14.958], [4.519, 25.07, 15.423], [9.273, 21.636, 14.665], [7.559, 24.358, 15.34], [6.83, 5.941, 17.735], [10.187, 5.67, 17.687], [8.729, 8.662, 17.287], [6.165, 12.351, 17.795], [5.064, 8.692, 17.36], [9.695, 12.18, 17.785], [7.907, 15.169, 17.077], [5.876, 17.854, 17.458], [4.338, 14.879, 17.644], [9.681, 17.858, 17.762], [7.888, 20.826, 17.608], [6.036, 23.662, 17.752], [4.243, 20.853, 17.625], [9.536, 23.789, 17.598], [4.852, 6.847, 20.137], [8.358, 6.847, 20.137], [6.501, 9.846, 20.137], [4.644, 12.844, 20.137], [10.007, 9.846, 20.137], [8.15, 12.844, 20.137], [6.294, 15.843, 20.137], [4.437, 18.841, 20.137], [9.8, 15.843, 20.137], [7.943, 18.841, 20.137], [6.086, 21.84, 20.137], [4.229, 24.839, 20.137], [9.593, 21.84, 20.137], [7.736, 24.839, 20.137], [6.639, 5.848, 22.729], [10.146, 5.848, 22.729], [8.289, 8.846, 22.729], [6.432, 11.845, 22.729], [4.782, 8.846, 22.729], [9.938, 11.845, 22.729], [8.081, 14.843, 22.729], [6.224, 17.842, 22.729], [4.575, 14.843, 22.729], [9.731, 17.842, 22.729], [7.874, 20.84, 22.729], [6.017, 23.839, 22.729], [4.368, 20.84, 22.729], [9.524, 23.839, 22.729]]}, "work_of_adhesion_is_capped": "The calculated work to part is larger than the metal's own work of cohesion, so the work of adhesion is the latter. The work to part is the interface's, and a margin of under about 0.1 J/m² doesn't settle which would break first.", "notes_on_the_results": {"warnings": ["The first layer's atoms have moved sideways against one another by 1.2 Å in rms, so that layer has turned or rearranged under the rest of the film, and the results are for that structure. In PET-MAD this placing takes 3.61 J/m² to part, against a median of 3.60 for all 16.", "The ceramic's top, from which the height is taken, is at its highest W, and 0.25 Å above the bare face's. Of the atoms in its outer 1 Å, 5 of 12 W have risen by 0.11 to 0.25 Å and 6 of 9 C have sunk by 0.12 to 0.28 Å. The rest have kept their heights within 0.1 Å.", "Relaxed from where they part, the two sides would give 4.24 J/m². The work to part is less, since a side lies lower when it's relaxed as it was first made.", "By PET-MAD's energies of known phases, these two would react, by 0.27 eV an atom. This is their contact before any new phase has grown."]}, "run_times": ["search of a film's placings with PET-MAD (164 atoms): 146 s on 16 vCPUs (AMD EPYC).", "r²SCAN+rVV10 relaxation of a slab, 5 runs (56 to 164 atoms): 59 to 751 s each on 16 vCPUs (AMD EPYC, Intel Xeon)."]}